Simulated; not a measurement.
{"formula": "Ba3Pt2Au4", "space_group": "C2/m", "property": "Bader charges", "method": {"name": "r²SCAN, with Bader's analysis of the density", "program": "our DFT code", "known_error": "In our tests on over 100 crystals, our DFT code's and VASP's mean charges of an element differed by 0.01 e in the median, and by about 0.3 e at most, in perchlorates, where our DFT code's match a calculation with all the electrons."}, "notes": ["A Bader charge is not an oxidation state: in a salt it's usually smaller, and in an alloy it also counts how the atoms share the space.", "Our own script averages the atoms' charges, and gives any maximum of the density on a bond between two like atoms of a non-metal or metalloid to those atoms.", "Electrons between the atoms, as in an electride, count as an atom's unless the density has a maximum there.", "The values leave out spin–orbit coupling."], "structure": {"cell": {"a": 11.842, "b": 4.726, "c": 9.188, "beta": 105.64}, "sites": [["Ba", "2a", 0, 0, 0], ["Ba", "4i", 0.3298, 0, 0.34], ["Pt", "4i", 0.3936, 0, 0.7205], ["Au", "4i", 0.0522, 0, 0.3822], ["Au", "4i", 0.279, 0, 0.938]], "relaxed_in": "r²SCAN", "starting_structure": "a calculated one from the Alexandria database"}, "values": {"mean_charges_e": {"Ba": 1.39, "Pt": -0.85, "Au": -0.61}, "mean_basin_volumes_Å3": {"Ba": 25.8, "Pt": 28.9, "Au": 28.1}}, "ground_state": {"method": "r²SCAN", "program": "our DFT code", "energy_above_hull_meV_per_atom": 54, "magnetic_order": "none"}, "run_times": {"this_property": ["Our DFT code, r²SCAN single point with Bader charges (9 atoms, 450 k-points): 21 s on 16 vCPUs (AMD EPYC)."]}}